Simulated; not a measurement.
{"formula": "V4Co2N", "space_group": "Fd-3m", "property": "plasma frequency and Fermi velocity", "method": {"name": "r²SCAN", "program": "The DFT code and BoltzTraP2 26.3.1", "known_error": "In our tests on 28 metals, its plasma frequencies missed the measured ones by 13% in the median and were mostly too high, most of all in the magnets Fe and FeSn, at 1.7 and 2.6 times the measured."}, "notes": ["BoltzTraP2 interpolated the bands from 165 irreducible k-points. The sums over the Fermi surface are at 300 K, without spin–orbit coupling. The plasma frequency is Drude's, unscreened. All electrons are taken to have one mean free path λ, which isn't calculated. Correlations that make electrons heavier are left out.", "These are the figures of the magnetic order that is given, and can change much with that order.", "The remaining notes are on the crystal's structure and ground state.", "r²SCAN can give a metal moments that are too large, or that the real one lacks, and can choose the wrong order."], "structure": {"origin_choice": 2, "cell": {"a": 10.775}, "sites": [["V", "16c", 0, 0, 0], ["V", "48f", 0.4396, 0.125, 0.125], ["Co", "32e", 0.2083, 0.2083, 0.2083], ["N", "16d", 0.5, 0.5, 0.5]], "relaxed_in": "r²SCAN", "starting_structure": "a calculated one from the Materials Project"}, "values": {"plasma_frequency_eV": 2.09, "rms_fermi_velocity_1e5_m_per_s": 1.62, "resistivity_times_mean_free_path_1e-16_ohm_m2": 20.9, "spin_polarisation_of_current_percent": 0}, "ground_state": {"method": "r²SCAN", "program": "dft", "energy_above_hull_meV_per_atom": 3, "magnetic_order": "ferromagnetic"}, "notes_on_the_results": {"notes": ["The mean plasma frequency is 1.47 eV for the majority spin and 1.48 eV for the minority spin, which add in squares. In these sums the two spins have 0.17 and 0.54 states per eV and atom, with root-mean-square velocities of 2.32 and 1.31 × 10⁵ m/s. With one relaxation time, the current's spin polarisation is 0%."]}, "run_times": {"this_property": ["r²SCAN single point with band energies, 10 runs (28 atoms, 8×8×8 k-mesh, spin-polarised): from 37 s (bands at 35 k-points) to 91 s (bands at 160 k-points) on 16 vCPUs (AMD EPYC), summing to 11 min.", "BoltzTraP2, band interpolation and Boltzmann transport, 4 runs (28 atoms, 37 bands): from 8 s (16 irreducible k-points) to 10 s (165 irreducible k-points) on 4 vCPUs (AMD EPYC), summing to 35 s.", "Together these used 3.0 vCPU-hours."]}}